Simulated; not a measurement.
{"formula": "CuScW2O8", "space_group": "C2/c", "property": "orbital make-up of the electronic states", "method": {"name": "r²SCAN, with Löwdin's projections of the states", "program": "our DFT code", "known_error": "In our tests on 61 crystals, our DFT code and VASP agreed within 0.05 eV on a centre and 1 point on a share nine times in ten, but another choice of orbitals often changes a share by 10 to 60% of itself, and typically moves a centre by 0.1 eV, or by 0.3 for an early metal's d and 0.7 for a metal's p."}, "notes": ["Our DFT code projects the states on free atoms' orbitals, made orthogonal by Löwdin's method, and our own script averages over energy, so counts and shares are approximate.", "A shell's centre is the mean energy of the middle 80% of its filled states, over all its element's atoms, and its marks are the means around their 10% and 90% points. Its count includes its share of the bonds, so a formally empty shell has one too.", "What a shell has below the lowest energy that is counted, as in the 2s bands of N, O and F, is left out, so its count can be short.", "Energies are from the valence-band top, and states are counted down to −12 eV. A shell may have gaps between its marks, so its centre is a mean and needn't be a level. Weight in a distant band can pull a mark far out, and the centre too.", "The shares of the highest filled and the lowest empty state are means over any states that are degenerate with them. Those within 0.3 eV can differ, since a flatter band nearby can outweigh that state.", "The rest of the states lies in shells that aren't named, such as most elements' outer s, or in no orbital, as between the atoms. Most metals' empty p shells aren't projected on, so their neighbours' counts and shares take in part of that weight.", "The d shell of Sc is wide enough to take in part of the neighbours' states, so its weight in the filled states can be too high.", "These states are calculated without spin–orbit coupling, which would split W 5d.", "The remaining notes are on the crystal's structure and ground state.", "r²SCAN binds monovalent Cu in oxides too weakly against divalent Cu and the metal, by about 0.1 eV for each Cu atom in our test against measurement. So it makes Cu₂O unstable against CuO and Cu, though the real one is stable.", "r²SCAN puts Cu's and Ag's filled d levels too high, so such a compound's gap is typically 0.8 to 1.5 eV too narrow, and can close."], "structure": {"cell": {"a": 9.523, "b": 11.581, "c": 4.95, "beta": 91}, "sites": [["Cu", "4e", 0, 0.1609, 0.25], ["Sc", "4e", 0, 0.6629, 0.25], ["W", "8f", 0.2418, 0.0887, 0.7469], ["O", "8f", 0.1192, 0.1901, 0.6022], ["O", "8f", 0.127, 0.3196, 0.0966], ["O", "8f", 0.1436, 0.4439, 0.5654], ["O", "8f", 0.1417, 0.0501, 0.0588]], "relaxed_in": "r²SCAN", "starting_structure": "a calculated one from the Materials Project"}, "values": {"filled_shells": {"Cu 3d": {"electrons_per_atom": 9.6, "centre_eV": -0.84, "lower_mark_eV": -2.8, "upper_mark_eV": -0.3}, "Sc 3d": {"electrons_per_atom": 1.1, "centre_eV": -5.62, "lower_mark_eV": -7.7, "upper_mark_eV": -3.4}, "W 5d": {"electrons_per_atom": 3.1, "centre_eV": -6.66, "lower_mark_eV": -8.0, "upper_mark_eV": -3.2}, "O 2p": {"electrons_per_atom": 4.9, "centre_eV": -5.17, "lower_mark_eV": -7.6, "upper_mark_eV": -3.3}}, "shares_within_0.3_eV_of_the_valence_band_top_percent": {"Cu 3d": 76, "O 2p": 14, "W 5d": 6, "Sc 3d": 1, "the rest": 3}, "shares_within_0.3_eV_of_the_conduction_band_bottom_percent": {"W 5d": 67, "O 2p": 17, "Sc 3d": 10, "Cu 3d": 2, "the rest": 5}, "shares_of_the_highest_filled_state_percent": {"Cu 3d": 76, "O 2p": 19, "W 5d": 2, "the rest": 3}, "shares_of_the_lowest_empty_state_percent": {"W 5d": 71, "O 2p": 13, "Sc 3d": 9, "Cu 3d": 1, "the rest": 5}}, "ground_state": {"method": "r²SCAN", "program": "our DFT code", "energy_above_hull_meV_per_atom": 1, "magnetic_order": "none"}, "run_times": {"this_property": ["Our DFT code, r²SCAN single point with density of states (24 atoms, 96 k-points, 704-point k-mesh for the density of states): 47 s on 16 vCPUs (AMD EPYC)."]}}